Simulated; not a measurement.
{"material": "monolayer PdSe₂ on 1T-TaS₂", "family": "contacts to monolayer semiconductors", "design": {"channel": "PdSe2", "contact": "1T-TaS2", "face": null}, "system": "monolayer PdSe₂ on 1T-TaS₂", "channel": "PdSe₂", "contact": "1T-TaS₂", "contact_structure": "1T", "contact_face": "(0001)", "method": "One unstrained sheet on a slab of the contact, relaxed in r²SCAN+rVV10 by our DFT code, with 0.1 eV of Gaussian smearing, from a structure that the learned potential PET-MAD had chosen and relaxed. The Fermi level and the electrostatic potential are from r²SCAN+rVV10 single points in our DFT code. The work of separation is from r²SCAN+rVV10 single points on the whole and its two parts, in our DFT code. The free sheet's HSE06 band edges, from our DFT code, with corrections for spin–orbit coupling and the k-mesh from r²SCAN+rVV10 in VASP 6.6.1 (our patched build), are placed by the electrostatic potential at the sheet's innermost atoms. The values are the cells' weighted mean. The contact's top face has distorted and its underside hasn't, so the change in the vacuum level is counted from that top face, with the sheet removed and the contact's atoms left in place. That face's work function is from a single point on each bare slab, in r²SCAN+rVV10 in our DFT code, and wasn't checked against experiment.", "check_against_measurements": {"summary": "Against published spectra of 18 monolayers on clean conductors (such as those of Bruix et al.), hole barriers were 0.20 eV off (root mean square, and 0.64 at worst), and the change from one channel to another 0.13 eV off, while three monolayer transistors' electron barriers (Xing et al. and Liu et al.) were 0.16 to 0.63 eV under the calculated ones. The change from one contact to another is much less sure: in those spectra it was 0.23 eV off, no better than predicting no change (0.20), and in devices, mostly of thicker flakes that were calculated as one sheet, it was 0.34 eV off against 0.42, a gain that rests on one laboratory's series, with only 5 of 14 large calculated changes measured at half their size or more. One more measured contact gave no result, as its relaxation didn't settle. A later comparison, with one spectrum each of MoSSe, WSSe, PtTe₂, phosphorene, arsenene and PbI₂ (such as that of Sakano et al.), was worse: their hole barriers were 0.38 eV off (0.73 for phosphorene), and a change of channel 0.41 eV, against 0.73 for predicting none. Beyond those, only the dichalcogenides of Mo and W, PtSe₂, InSe and GaSe were compared. The other properties, the metallic compounds and most of the other contacts weren't.", "properties": {"electron barrier": {"bar": "missed, with an error of 0.23 eV in a change of contact in spectra, against 0.20 for predicting no change, though it met the bar in devices and, over all the spectra, for a change of channel", "least_change_taken_as_resolved": "0.45 eV"}, "hole barrier": {"bar": "missed, with an error of 0.23 eV in a change of contact in spectra, against 0.20 for predicting no change, though it met the bar in devices and, over all the spectra, for a change of channel", "least_change_taken_as_resolved": "0.45 eV"}}, "failed": {"a barrier's change between two contacts, against spectra": "an error in a change of 0.23 eV, against a bar of 0.40 and 0.20 for predicting no change, though it beat that against devices"}}, "limits": "This is an ideal, clean and static contact to an undoped sheet, unlike a metal that is evaporated straight onto one. The free sheet's edges are moved rigidly, which leaves out the contact's screening of the gap and the mixing of their states. Barriers read from transistors can be far lower. Only pure Fe, Co and Ni have spin, and no charge density wave is looked for, though a contact's free top layer can relax into one. The sheet can shift one thin slab's work function by up to about 0.3 eV.", "definitions": "The electron barrier is the sheet's conduction edge less the Fermi level, and the hole barrier the Fermi level less its valence edge. The spacing is between the two facing planes of atoms. The work of separation parts the two without letting either relax.", "free_sheet": {"structure": "pentagonal", "lattice_A": [5.642, 5.847], "ionisation_energy_eV": 5.971, "electron_affinity_eV": 3.726}, "values": {"electron_barrier_eV": 1.444, "hole_barrier_eV": 0.801, "work_function_of_slab_underside_eV": 5.193, "work_function_of_bare_top_face_eV": 5.294, "vacuum_level_change_on_adding_sheet_eV": -0.1, "rigid_work_of_separation_J_per_m2": 0.308, "spacing_between_outer_planes_A": 2.995}, "cells": [{"contact_thickness": "2 layers", "contact_strains": [0.0058, 0.003], "area_A2": 98.95, "weight": 0.818, "values": {"electron_barrier_eV": 1.446, "hole_barrier_eV": 0.799, "work_function_of_slab_underside_eV": 5.192, "work_function_of_bare_top_face_eV": 5.292, "vacuum_level_change_on_adding_sheet_eV": -0.097, "rigid_work_of_separation_J_per_m2": 0.306, "spacing_between_outer_planes_A": 2.991}, "largest_force_eV_per_A": 0.037, "structure_from_learned_potential": {"cell_A": [[0.0, 5.847, 0.0], [-16.925, 0.0, 0.0], [0.0, 0.0, 27.863]], "symbols": ["Se", "Se", "Pd", "Pd", "Se", "Se", "Se", "Se", "Pd", "Pd", "Se", "Se", "Se", "Se", "Pd", "Pd", "Se", "Se", "S", "S", "S", "S", "S", "S", "S", "S", "S", "S", "Ta", "Ta", "Ta", "Ta", "Ta", "Ta", "Ta", "Ta", "Ta", "Ta", "S", "S", "S", "S", "S", "S", "S", "S", "S", "S", "S", "S", "S", "S", "S", "S", "S", "S", "S", "S", "Ta", "Ta", "Ta", "Ta", "Ta", "Ta", "Ta", "Ta", "Ta", "Ta", "S", "S", "S", "S", "S", "S", "S", "S", "S", "S"], "positions_A": [[-13.477, 0.333, 20.863], [-11.848, 3.258, 20.862], [-11.259, 1.022, 20.078], [-8.43, 3.95, 20.057], [-10.665, 4.624, 19.325], [-9.034, 1.7, 19.33], [-7.825, 0.336, 20.844], [-6.205, 3.272, 20.818], [-5.612, 1.034, 20.044], [-2.789, 3.957, 20.045], [-5.01, 4.643, 19.294], [-3.39, 1.718, 19.295], [-2.195, 0.347, 20.82], [-0.574, 3.262, 20.843], [0.028, 1.03, 20.057], [2.857, 3.944, 20.078], [0.633, 4.626, 19.329], [2.264, 1.699, 19.326], [-1.652, 2.882, 16.307], [-0.01, -0.009, 16.19], [-5.057, 2.895, 16.153], [-3.365, -0.031, 16.151], [-8.41, 2.916, 16.195], [-6.775, -0.039, 16.304], [-11.87, 2.928, 16.247], [-10.129, 0.06, 16.195], [-15.217, 2.98, 16.188], [-13.475, 0.005, 16.246], [-3.245, 2.001, 14.698], [-1.696, 4.682, 14.696], [-6.72, 1.766, 14.7], [-5.181, 4.934, 14.701], [-10.168, 2.152, 14.727], [-8.441, 4.89, 14.702], [-13.623, 1.888, 14.718], [-11.717, 4.814, 14.723], [-16.922, 1.974, 14.701], [-15.176, 5.072, 14.723], [-1.668, 0.924, 13.218], [-16.87, 3.934, 13.216], [-5.018, 0.977, 13.183], [-3.404, 3.9, 13.185], [-8.473, 1.011, 13.221], [-6.756, 3.851, 13.221], [-11.818, 1.01, 13.269], [-10.116, 3.951, 13.121], [-15.234, 1.028, 13.123], [-13.525, 3.932, 13.268], [-1.692, 2.923, 10.014], [0.0, 0.0, 10.014], [-5.077, 2.923, 10.014], [-3.385, 0.0, 10.014], [-8.462, 2.923, 10.014], [-6.77, 0.0, 10.014], [-11.847, 2.923, 10.014], [-10.155, 0.0, 10.014], [-15.232, 2.923, 10.014], [-13.54, 0.0, 10.014], [-3.385, 1.949, 8.511], [-1.692, 4.872, 8.511], [-6.77, 1.949, 8.511], [-5.077, 4.872, 8.511], [-10.155, 1.949, 8.511], [-8.462, 4.872, 8.511], [-13.54, 1.949, 8.511], [-11.847, 4.872, 8.511], [-16.925, 1.949, 8.511], [-15.232, 4.872, 8.511], [-1.692, 0.974, 7.0], [-16.925, 3.898, 7.0], [-5.077, 0.974, 7.0], [-3.385, 3.898, 7.0], [-8.462, 0.974, 7.0], [-6.77, 3.898, 7.0], [-11.847, 0.974, 7.0], [-10.155, 3.898, 7.0], [-15.232, 0.974, 7.0], [-13.54, 3.898, 7.0]]}, "structure_after_dft": {"cell_A": [[0.0, 5.847, 0.0], [-16.925, 0.0, 0.0], [0.0, 0.0, 27.863]], "symbols": ["Se", "Se", "Pd", "Pd", "Se", "Se", "Se", "Se", "Pd", "Pd", "Se", "Se", "Se", "Se", "Pd", "Pd", "Se", "Se", "S", "S", "S", "S", "S", "S", "S", "S", "S", "S", "Ta", "Ta", "Ta", "Ta", "Ta", "Ta", "Ta", "Ta", "Ta", "Ta", "S", "S", "S", "S", "S", "S", "S", "S", "S", "S", "S", "S", "S", "S", "S", "S", "S", "S", "S", "S", "Ta", "Ta", "Ta", "Ta", "Ta", "Ta", "Ta", "Ta", "Ta", "Ta", "S", "S", "S", "S", "S", "S", "S", "S", "S", "S"], "positions_A": [[-13.469, 0.228, 20.646], [-11.866, 3.15, 20.645], [-11.262, 0.928, 19.864], [-8.434, 3.861, 19.886], [-10.656, 4.538, 19.127], [-9.031, 1.619, 19.145], [-7.84, 0.238, 20.678], [-6.236, 3.178, 20.694], [-5.623, 0.954, 19.93], [-2.788, 3.878, 19.93], [-5.006, 4.575, 19.197], [-3.405, 1.652, 19.197], [-2.175, 0.255, 20.693], [-0.571, 3.162, 20.678], [0.024, 0.939, 19.887], [2.852, 3.852, 19.865], [0.621, 4.544, 19.146], [2.245, 1.616, 19.128], [-1.708, 2.929, 16.154], [0.002, 0.073, 16.107], [-5.053, 2.822, 16.23], [-3.413, -0.096, 16.223], [-8.462, 2.995, 16.106], [-6.756, -0.002, 16.156], [-11.873, 2.844, 16.214], [-10.175, 0.016, 16.121], [-15.213, 2.933, 16.122], [-13.514, -0.082, 16.218], [-3.381, 1.734, 14.672], [-1.696, 4.945, 14.66], [-6.759, 1.999, 14.656], [-5.088, 4.642, 14.673], [-10.154, 2.046, 14.647], [-8.46, 5.126, 14.63], [-13.538, 1.737, 14.651], [-11.85, 4.672, 14.652], [-16.937, 2.205, 14.631], [-15.223, 4.952, 14.644], [-1.664, 0.996, 13.128], [-16.928, 3.988, 13.07], [-5.083, 0.905, 13.192], [-3.379, 3.835, 13.194], [-8.463, 1.064, 13.068], [-6.799, 3.914, 13.134], [-11.835, 0.925, 13.176], [-10.124, 3.934, 13.116], [-15.264, 1.006, 13.121], [-13.551, 3.843, 13.175], [-1.692, 2.923, 10.195], [0.0, 0.0, 10.195], [-5.077, 2.923, 10.195], [-3.385, 0.0, 10.195], [-8.462, 2.923, 10.195], [-6.77, 0.0, 10.195], [-11.847, 2.923, 10.195], [-10.155, 0.0, 10.195], [-15.232, 2.923, 10.195], [-13.54, 0.0, 10.195], [-3.385, 1.949, 8.685], [-1.692, 4.872, 8.685], [-6.77, 1.949, 8.685], [-5.077, 4.872, 8.685], [-10.155, 1.949, 8.685], [-8.462, 4.872, 8.685], [-13.54, 1.949, 8.685], [-11.847, 4.872, 8.685], [-16.925, 1.949, 8.685], [-15.232, 4.872, 8.685], [-1.692, 0.974, 7.169], [-16.925, 3.898, 7.169], [-5.077, 0.974, 7.169], [-3.385, 3.898, 7.169], [-8.462, 0.974, 7.169], [-6.77, 3.898, 7.169], [-11.847, 0.974, 7.169], [-10.155, 3.898, 7.169], [-15.232, 0.974, 7.169], [-13.54, 3.898, 7.169]]}}, {"contact_thickness": "2 layers", "contact_strains": [-0.0073, -0.0322], "area_A2": 131.93, "weight": 0.182, "values": {"electron_barrier_eV": 1.431, "hole_barrier_eV": 0.814, "work_function_of_slab_underside_eV": 5.196, "work_function_of_bare_top_face_eV": 5.301, "vacuum_level_change_on_adding_sheet_eV": -0.115, "rigid_work_of_separation_J_per_m2": 0.317, "spacing_between_outer_planes_A": 3.011}, "largest_force_eV_per_A": 0.031, "structure_from_learned_potential": {"cell_A": [[5.642, 0.0, 0.0], [0.0, 23.386, 0.0], [0.0, 0.0, 28.222]], "symbols": ["Se", "Se", "Pd", "Pd", "Se", "Se", "Se", "Se", "Pd", "Pd", "Se", "Se", "Se", "Se", "Pd", "Pd", "Se", "Se", "Se", "Se", "Pd", "Pd", "Se", "Se", "S", "S", "S", "S", "S", "S", "S", "S", "S", "S", "S", "S", "S", "S", "Ta", "Ta", "Ta", "Ta", "Ta", "Ta", "Ta", "Ta", "Ta", "Ta", "Ta", "Ta", "Ta", "Ta", "S", "S", "S", "S", "S", "S", "S", "S", "S", "S", "S", "S", "S", "S", "S", "S", "S", "S", "S", "S", "S", "S", "S", "S", "S", "S", "S", "S", "Ta", "Ta", "Ta", "Ta", "Ta", "Ta", "Ta", "Ta", "Ta", "Ta", "Ta", "Ta", "Ta", "Ta", "S", "S", "S", "S", "S", "S", "S", "S", "S", "S", "S", "S", "S", "S"], "positions_A": [[4.759, 12.719, 20.836], [6.381, 15.628, 20.772], [6.975, 13.38, 20.024], [9.803, 16.315, 19.993], [7.583, 17.026, 19.276], [9.201, 14.051, 19.28], [4.755, 18.534, 20.821], [6.379, 21.447, 20.978], [6.974, 19.254, 20.083], [9.803, 22.181, 20.25], [7.577, 22.903, 19.541], [9.194, 19.984, 19.379], [4.765, 24.372, 21.154], [6.38, 27.327, 21.222], [6.976, 25.101, 20.4], [9.81, 28.016, 20.43], [7.573, 28.66, 19.664], [9.213, 25.786, 19.673], [4.769, 30.273, 21.153], [6.38, 33.201, 20.983], [6.98, 30.928, 20.321], [9.805, 33.838, 20.15], [7.574, 34.482, 19.381], [9.217, 31.548, 19.544], [2.697, 1.662, 16.446], [-0.079, 0.007, 16.386], [2.801, 5.029, 16.358], [-0.077, 3.318, 16.418], [2.696, 8.387, 16.426], [-0.076, 6.735, 16.402], [2.795, 11.735, 16.294], [-0.073, 10.026, 16.363], [2.739, 15.047, 16.334], [-0.057, 13.408, 16.352], [2.76, 18.378, 16.342], [-0.051, 16.704, 16.294], [2.774, 21.682, 16.337], [-0.064, 20.023, 16.394], [1.816, 3.359, 14.87], [4.487, 1.659, 14.869], [1.824, 6.701, 14.852], [4.827, 5.022, 14.877], [1.838, 10.034, 14.82], [4.475, 8.371, 14.842], [1.795, 13.39, 14.771], [4.798, 11.713, 14.81], [1.906, 16.728, 14.774], [4.582, 15.048, 14.775], [1.766, 20.028, 14.799], [4.639, 18.399, 14.79], [1.843, 23.375, 14.854], [4.755, 21.7, 14.834], [0.867, 1.673, 13.369], [3.728, 23.377, 13.301], [0.95, 5.014, 13.268], [3.737, 3.369, 13.345], [0.862, 8.351, 13.335], [3.738, 6.654, 13.324], [0.946, 11.688, 13.213], [3.736, 10.044, 13.278], [0.901, 15.056, 13.249], [3.743, 13.346, 13.262], [0.909, 18.376, 13.237], [3.749, 16.722, 13.204], [0.931, 21.735, 13.249], [3.726, 20.074, 13.282], [2.821, 1.67, 10.096], [0.0, 0.0, 10.096], [2.821, 5.011, 10.096], [0.0, 3.341, 10.096], [2.821, 8.352, 10.096], [0.0, 6.682, 10.096], [2.821, 11.693, 10.096], [0.0, 10.023, 10.096], [2.821, 15.034, 10.096], [0.0, 13.364, 10.096], [2.821, 18.375, 10.096], [0.0, 16.704, 10.096], [2.821, 21.716, 10.096], [0.0, 20.045, 10.096], [1.88, 3.341, 8.553], [4.701, 1.67, 8.553], [1.88, 6.682, 8.553], [4.701, 5.011, 8.553], [1.88, 10.023, 8.553], [4.701, 8.352, 8.553], [1.88, 13.364, 8.553], [4.701, 11.693, 8.553], [1.88, 16.704, 8.553], [4.701, 15.034, 8.553], [1.88, 20.045, 8.553], [4.701, 18.375, 8.553], [1.88, 23.386, 8.553], [4.701, 21.716, 8.553], [0.94, 1.67, 7.0], [3.761, 23.386, 7.0], [0.94, 5.011, 7.0], [3.761, 3.341, 7.0], [0.94, 8.352, 7.0], [3.761, 6.682, 7.0], [0.94, 11.693, 7.0], [3.761, 10.023, 7.0], [0.94, 15.034, 7.0], [3.761, 13.364, 7.0], [0.94, 18.375, 7.0], [3.761, 16.704, 7.0], [0.94, 21.716, 7.0], [3.761, 20.045, 7.0]]}, "structure_after_dft": {"cell_A": [[5.642, 0.0, 0.0], [0.0, 23.386, 0.0], [0.0, 0.0, 28.222]], "symbols": ["Se", "Se", "Pd", "Pd", "Se", "Se", "Se", "Se", "Pd", "Pd", "Se", "Se", "Se", "Se", "Pd", "Pd", "Se", "Se", "Se", "Se", "Pd", "Pd", "Se", "Se", "S", "S", "S", "S", "S", "S", "S", "S", "S", "S", "S", "S", "S", "S", "Ta", "Ta", "Ta", "Ta", "Ta", "Ta", "Ta", "Ta", "Ta", "Ta", "Ta", "Ta", "Ta", "Ta", "S", "S", "S", "S", "S", "S", "S", "S", "S", "S", "S", "S", "S", "S", "S", "S", "S", "S", "S", "S", "S", "S", "S", "S", "S", "S", "S", "S", "Ta", "Ta", "Ta", "Ta", "Ta", "Ta", "Ta", "Ta", "Ta", "Ta", "Ta", "Ta", "Ta", "Ta", "S", "S", "S", "S", "S", "S", "S", "S", "S", "S", "S", "S", "S", "S"], "positions_A": [[4.764, 12.702, 20.686], [6.367, 15.602, 20.604], [6.974, 13.361, 19.873], [9.801, 16.298, 19.81], [7.582, 17.009, 19.104], [9.194, 14.035, 19.117], [4.764, 18.516, 20.603], [6.367, 21.424, 20.754], [6.975, 19.239, 19.873], [9.802, 22.173, 20.035], [7.582, 22.92, 19.348], [9.188, 19.986, 19.165], [4.771, 24.345, 20.955], [6.363, 27.295, 21.083], [6.974, 25.096, 20.225], [9.803, 28.014, 20.309], [7.568, 28.674, 19.554], [9.202, 25.812, 19.515], [4.773, 30.252, 21.062], [6.361, 33.186, 20.881], [6.973, 30.922, 20.228], [9.797, 33.827, 20.033], [7.565, 34.462, 19.26], [9.211, 31.542, 19.453], [2.683, 1.637, 16.357], [-0.129, -0.01, 16.351], [2.82, 5.034, 16.324], [-0.056, 3.323, 16.334], [2.675, 8.398, 16.389], [-0.075, 6.726, 16.366], [2.78, 11.711, 16.235], [-0.111, 10.036, 16.339], [2.705, 15.074, 16.244], [-0.035, 13.408, 16.234], [2.742, 18.344, 16.244], [-0.13, 16.706, 16.315], [2.764, 21.708, 16.253], [-0.006, 20.017, 16.263], [1.911, 3.4, 14.82], [4.491, 1.656, 14.787], [1.835, 6.696, 14.807], [4.857, 5.033, 14.82], [1.726, 9.98, 14.748], [4.454, 8.355, 14.794], [1.973, 13.356, 14.712], [4.792, 11.721, 14.756], [1.63, 16.725, 14.685], [4.567, 15.098, 14.694], [2.014, 20.041, 14.714], [4.649, 18.382, 14.711], [1.668, 23.402, 14.754], [4.736, 21.652, 14.762], [0.865, 1.71, 13.286], [3.689, 23.388, 13.268], [0.962, 5.015, 13.201], [3.758, 3.38, 13.251], [0.837, 8.329, 13.262], [3.731, 6.657, 13.257], [0.943, 11.693, 13.162], [3.702, 10.027, 13.251], [0.882, 15.019, 13.178], [3.777, 13.347, 13.143], [0.901, 18.416, 13.151], [3.664, 16.727, 13.18], [0.929, 21.716, 13.178], [3.781, 20.071, 13.116], [2.821, 1.67, 10.258], [0.0, 0.0, 10.258], [2.821, 5.011, 10.258], [0.0, 3.341, 10.258], [2.821, 8.352, 10.258], [0.0, 6.682, 10.258], [2.821, 11.693, 10.258], [0.0, 10.023, 10.258], [2.821, 15.034, 10.258], [0.0, 13.364, 10.258], [2.821, 18.375, 10.258], [0.0, 16.704, 10.258], [2.821, 21.716, 10.258], [0.0, 20.045, 10.258], [1.88, 3.341, 8.714], [4.701, 1.67, 8.714], [1.88, 6.682, 8.714], [4.701, 5.011, 8.714], [1.88, 10.023, 8.714], [4.701, 8.352, 8.714], [1.88, 13.364, 8.714], [4.701, 11.693, 8.714], [1.88, 16.704, 8.714], [4.701, 15.034, 8.714], [1.88, 20.045, 8.714], [4.701, 18.375, 8.714], [1.88, 23.386, 8.714], [4.701, 21.716, 8.714], [0.94, 1.67, 7.163], [3.761, 23.386, 7.163], [0.94, 5.011, 7.163], [3.761, 3.341, 7.163], [0.94, 8.352, 7.163], [3.761, 6.682, 7.163], [0.94, 11.693, 7.163], [3.761, 10.023, 7.163], [0.94, 15.034, 7.163], [3.761, 13.364, 7.163], [0.94, 18.375, 7.163], [3.761, 16.704, 7.163], [0.94, 21.716, 7.163], [3.761, 20.045, 7.163]]}}], "notes_on_the_results": {"notes": ["in the first cell, the contact's top layer has distorted, by up to 0.26 Å, as in a charge density wave that fits this cell or by the sheet's pull, while the slab's bottom was held flat, so the barriers include any change that this makes in the contact", "in the second cell, the contact's top layer has distorted, by up to 0.22 Å, as in a charge density wave that fits this cell or by the sheet's pull, while the slab's bottom was held flat, so the barriers include any change that this makes in the contact"]}, "run_times": ["starting structure from the learned potential PET-MAD, 2 runs (78 to 108 atoms): 56 to 128 s each on 16 vCPUs (AMD EPYC).", "r²SCAN+rVV10 relaxation in our DFT code (78 atoms): 2,119 s on 16 vCPUs (Intel Xeon).", "r²SCAN+rVV10 single point in our DFT code, 2 runs (78 to 108 atoms): 67 to 278 s each on 60 vCPUs (AMD EPYC).", "r²SCAN+rVV10 single points on the whole and its two parts in our DFT code (78 atoms): 196 s on 16 vCPUs (AMD EPYC).", "r²SCAN+rVV10 relaxation in our DFT code (108 atoms): 1,311 s on 60 vCPUs (AMD EPYC).", "r²SCAN+rVV10 single points on the whole and its two parts in our DFT code (108 atoms): 220 s on 60 vCPUs (AMD EPYC).", "single point in r²SCAN+rVV10, in our DFT code, 2 runs (60 to 84 atoms): 94 to 237 s each on 16 vCPUs (Intel Xeon)."]}